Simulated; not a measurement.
{"formula": "NaMn2AsO6", "space_group": "R3", "property": "band gap", "method": {"name": "HSE06, without phonons or spin–orbit coupling", "program": "dft", "known_error": "In our tests on 44 magnetic insulators of 3d metals, HSE06 missed the measured gap, mostly an edge of absorption, by 0.7 eV on average, and was usually too wide."}, "notes": ["The least direct gap is taken within one spin.", "HSE06's band edges were sought on its k-mesh, at points where the ground state's bands lie at or near their edges, and where its own levels pointed to a narrower gap. So a place that symmetry doesn't fix is usually taken from those bands, and is only rough.", "Coordinates of k are in the reciprocal axes of the conventional cell.", "The remaining notes are on the crystal's structure and ground state.", "r²SCAN+U can choose the wrong magnetic order, or give one to a crystal that really has none."], "values": {"band_gap_eV": 2.17, "gap_type": "indirect", "valence_top_at": "zone-boundary point k = (0.5, 0, 0.5)", "conduction_bottom_at": "near k = (0.24, 0.29, 0.89)", "least_direct_gap_eV": 2.29, "least_direct_gap_at": "near k = (0.57, −0.15, 0.38)", "sizes_of_the_largest_moments_within_atomic_spheres_μB": {"Mn": 4.17}}, "structure": {"cell": {"a": 4.999, "c": 14.662}, "sites": [["Na", "3a", 0, 0, 0], ["Mn", "3a", 0, 0, 0.2017], ["Mn", "3a", 0, 0, 0.7214], ["As", "3a", 0, 0, 0.5235], ["O", "9b", 0.0366, 0.3388, 0.1248], ["O", "9b", 0.0714, 0.7182, 0.2681]], "relaxed_in": "r²SCAN+U (U = 1.7 eV on Mn)", "starting_structure": "a calculated one from the Alexandria database"}, "ground_state": {"method": "r²SCAN+U", "program": "dft", "energy_above_hull_meV_per_atom": 45, "band_gap_eV": 1.28, "magnetic_order": "ferromagnetic"}, "notes_on_the_results": {"notes": ["Both edges belong to the majority spin.", "The remaining notes are on the crystal's structure and ground state.", "The gap depends on the magnetic order: on the k-points of the final runs in r²SCAN+U, an order with opposed spins at +0.6 meV per Mn has a gap about 0.4 eV wider than the given order's."]}, "run_times": {"this_property": ["HSE06 single point with band energies (10 atoms, 81 k-points, bands at 6 k-points, spin-polarised): 41 s on 16 vCPUs (AMD EPYC)."]}}